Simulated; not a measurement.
{"formula": "BaBr2F8", "space_group": "I-4", "property": "relaxed structure and formation energy", "method": {"name": "r²SCAN", "program": "dft", "known_error": "On oxides and halides in our tests, it missed measured formation enthalpies by 0.07 eV per atom and volumes by 1% on average. Its competing phases and elements may have used any of our builds. Put on one zero, their energies agreed within 0.13 meV per atom in nine of ten, but about one magnetic run in fifty ended in another state."}, "notes": ["A learned potential took the relaxation's first steps, and DFT finished it. No distortion of lower symmetry was looked for, except any that an order of spins or orbitals brings, so the crystal may be unstable against one.", "The hull is built from a list of measured and predicted phases of these elements, in the same method. Most of those were relaxed by a learned potential and then loosely by DFT, which in a few left the potential's cell as it was.", "A label such as Ba1 counts that element's sites, in the structure's order.", "The formation energy is relative to bcc Ba, solid Br₂ and F₂ molecules.", "Our list of phases has no other structure of this formula, so none was compared.", "The gap of a halide in r²SCAN is typically 25 to 35% too narrow, by our tests."], "values": {"formation_energy_eV_per_atom": -1.865, "energy_above_hull_meV_per_atom": 0, "cohesive_energy_eV_per_atom": 2.93, "band_gap_eV": 3.9, "gap_is_direct": false, "least_direct_gap_eV": 3.91, "density_g_per_cm3": 3.98, "volume_Å3_per_atom": 17.06, "magnetic_order": "none", "dimensions_of_bonding": 3, "is_polar": false, "nearest_neighbours_Å": {"Br–F": 1.88, "Ba–F": 2.66}, "neighbours": {"Ba1": "12 F (4 at 2.77, 4 at 2.86 and 4 at 3.02 Å) [distorted BaF₁₂ cuboctahedron]", "Ba2": "8 F (4 at 2.66 and 4 at 2.72 Å) [4 more F at 3.35 Å]", "Br": "4 F at 1.88 to 1.94 Å [BrF₄ square, angles 86 to 93°]", "F1, F3 and F4": "1 Br at 1.88 to 1.93 Å and 1 Ba at 2.66 to 2.86 Å", "F2": "1 Br at 1.94 Å and 2 Ba at 2.72 and 3.02 Å"}, "lowest_mixture_of_other_formulas": [{"formula": "BrF3", "space_group": "Cmc2_1", "share_of_atoms": 0.727, "formation_energy_eV_per_atom": -0.918, "structure_is_from": "the Materials Project"}, {"formula": "BaF2", "space_group": "Fm-3m", "share_of_atoms": 0.273, "formation_energy_eV_per_atom": -4.183, "structure_is_from": "the Materials Project"}], "energy_above_that_mixture_meV_per_atom": -56}, "structure": {"cell": {"a": 9.672, "c": 8.022}, "sites": [["Ba", "2a", 0, 0, 0], ["Ba", "2c", 0, 0.5, 0.25], ["Br", "8g", 0.1576, 0.2233, 0.6348], ["F", "8g", 0.0161, 0.8207, 0.7309], ["F", "8g", 0.0592, 0.775, 0.2519], ["F", "8g", 0.0848, 0.382, 0.5318], ["F", "8g", 0.1601, 0.2456, 0.0435]], "relaxed_in": "r²SCAN", "before_relaxation": {"source": "a calculated one from the Materials Project", "space_group": "I-4", "cell": {"a": 9.669, "c": 7.963}, "sites": [["Ba", "2a", 0, 0, 0], ["Ba", "2c", 0, 0.5, 0.25], ["Br", "8g", 0.1575, 0.2238, 0.6342], ["F", "8g", 0.0175, 0.8198, 0.7284], ["F", "8g", 0.0567, 0.7772, 0.2554], ["F", "8g", 0.0879, 0.386, 0.5352], ["F", "8g", 0.1592, 0.2463, 0.0438]]}}, "notes_on_the_results": {"notes": ["Through its 12 F, Ba1 shares edges with 4 Br, and corners with 4 Ba and 4 Br. Through its 8 F, Ba2 shares corners with 4 Ba and 8 Br. Through its 4 F, Br shares an edge with 1 Ba, and corners with 3 Ba.", "No moments survive from a start with parallel spins.", "The band gap is indirect, from Γ to a point near k = (0, 0, 0.75). The least direct gap lies at a point near k = (0, 0, 0.83). Here k is in the reciprocal axes of the conventional cell."]}, "run_times": {"relaxation_and_ground_state": ["r²SCAN single point, 2 runs (22 atoms): 17 s (3×3×3 k-mesh, spin-polarised) and 23 s (96 k-points) on 4 vCPUs (AMD EPYC).", "r²SCAN relaxation (22 atoms, 3×3×3 k-mesh, 7 steps): 13 s on 16 vCPUs (AMD EPYC).", "r²SCAN single point with band energies, 2 runs (22 atoms, 3×3×3 k-mesh): 13 s (bands at 28 k-points) and 15 s (bands at 45 k-points) on 16 vCPUs (AMD EPYC).", "Together these used 14 vCPU-minutes."]}}